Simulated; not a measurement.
{"formula": "CaGaSnH", "space_group": "P3m1", "property": "refractive index and optical absorption", "method": {"name": "r²SCAN by independent particles, moved to HSE06's gap, without excitons, local fields, phonons or spin–orbit coupling", "program": "dft", "known_error": "In our tests on 54 crystals with direct gaps over 1.2 eV, it missed the refractive index measured below the gap by 3% on average, while Abbe numbers were about a quarter too high, and absorption near the edge was often only half the measured."}, "notes": ["The remaining notes are on the crystal's structure and ground state.", "With spin–orbit coupling a gap in r²SCAN is usually too narrow, so it needn't be nearer the real one than the gap without."], "caution": "Some of these results are doubtful; see the notes after them.", "values": {"refractive_index_at_long_wavelengths": 3.71, "electronic_permittivity": 13.8, "refractive_index_at_589_nm": 4.92, "refractive_index_at_589_nm_by_polarisation": {"across c": 5.26, "along c": 4.18}, "birefringence_at_long_wavelengths": 0.586, "birefringence_at_589_nm": 1.08, "abbe_number": null, "onset_of_direct_absorption_at_1_per_μm_eV": 1.58, "onset_above_band_gap_eV": 0.89, "onset_of_direct_absorption_at_10_per_μm_eV": 1.9, "direct_absorption_at_589_nm_per_μm": 16, "efficiency_of_an_ideal_solar_cell_0.5_μm_thick_by_direct_absorption_percent": 9.3}, "structure": {"cell": {"a": 4.35, "c": 4.953}, "sites": [["Ca", "1a", 0, 0, 0], ["Ga", "1b", "1/3", "2/3", 0.387], ["Sn", "1c", "2/3", "1/3", 0.5513], ["H", "1b", "1/3", "2/3", 0.0438]], "relaxed_in": "r²SCAN", "starting_structure": "a calculated one from the Materials Project"}, "ground_state": {"method": "r²SCAN", "program": "dft", "energy_above_hull_meV_per_atom": 24, "magnetic_order": "none"}, "notes_on_the_results": {"notes": ["Every transition is moved up by 0.30 eV, which makes the least direct gap 1.58 eV, as in HSE06. The band gap in HSE06 is 0.69 eV, and without phonons nothing is absorbed between the two.", "The transition across r²SCAN's least direct gap, at A, is allowed: its Kane energy 2|p|²/m is 12.16 eV, as a mean over polarisations (17 across c and 2.0 along c). Several states lie at each end, and the Kane energy is summed over those at one end.", "Some polarisation reaches 1 per μm at 1.58 eV, and at 1.67 eV all of them do, a spread of 0.09 eV. By axis, it is first reached at 1.58 eV across c and 1.67 eV along c.", "Up to 9 eV, the mean ε₂, smoothed by 0.1 eV, has a peak of 35 at 3.0 eV.", "Light of 589 nm lies above the direct gap, so the index there is the real part of a complex one, which we haven't tested and which can change fast with the wavelength. The mean index rises by 0.4513 from 656 to 486 nm, for an Abbe number of 8.7, which doesn't count, since the crystal absorbs at or near those wavelengths.", "Sunlight (AM1.5G) offers 60.9 mA/cm² above the band gap of 0.69 eV, of which a film 500 nm thick on a mirror, with no reflection at its front, absorbs 25.9 by direct transitions. With only the radiative loss of a perfect absorber with that gap, a film's efficiency would be 9.3%. With so indirect a gap a real film also absorbs with a phonon's help, as silicon does, and could be far more efficient.", "Spin–orbit coupling, which is left out, narrows the least direct gap by 0.19 eV, and may move the onsets by as much.", "The onsets share the error of HSE06's gap. In our tests on 27 semiconductors to which it gave under 1 eV, HSE06 missed the measured gap by 0.2 eV on average.", "The remaining notes are on the crystal's structure and ground state.", "At its size, the gap in r²SCAN is typically 20 to 40% too narrow, by our tests, and can be under half the real one."]}, "run_times": {"this_property": ["HSE06 single point with band energies (4 atoms, 180 k-points, bands at 2 k-points): 18 s on 16 vCPUs (Intel Xeon).", "r²SCAN single point with independent-particle optics (4 atoms, 448 k-points, 41 bands, k·p interpolation between the k-points): 30 s on 4 vCPUs (Intel Xeon).", "r²SCAN single point with independent-particle optics (4 atoms, 448 k-points, 1 k-point for the optics, 12 empty bands): 11 s on 4 vCPUs (Intel Xeon).", "Together these used 7.5 vCPU-minutes."]}}